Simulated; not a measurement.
{"series": "The ions of BH₃₋ₙ(OMe)ₙ, in the gas", "what_changes": "the number of H ligands that OMe replaces, n", "about": "These values are gathered from the members' own records, and the series may have further members that aren't given here. A pair of members is compared in the methods that have both. The methods disagree on it if two put it in opposite orders, each by more than any stated margin, and it's otherwise too close to tell if one is within that margin. Signs are counted likewise. A percentage is null where the mean size is within the margin. Agreement between methods doesn't show that they're right.", "quantities": [{"quantity": "the vertical ionisation energy, in eV", "methods_and_checks": ["Single points in PySCF, in a triple-zeta basis with diffuse functions (quadruple zeta for CCSD(T)), on ωB97X-D3(BJ) structures, with a shared spin–orbit shift and, unless the value is vertical, zero-point energy. A member may never have been made. The check that follows covers only the members that are marked as within it. On 58 measured vertical ionisation energies of main-group molecules (all closed-shell, and mostly halides, hydrides and organics), ωB97M-V is off by a mean of 0.14 eV (1.3%), which passes the limit of 3% that was set beforehand, as do its trends."], "members": [{"member": "BH3", "note": "It's within the check.", "ωB97M-V": 13.18, "PBE0-D3(BJ)": 13.02, "r²SCAN-D4": 12.94, "B2GP-PLYP-D3(BJ)": 13.15, "CCSD(T)": 13.29}, {"member": "BH2(OMe)", "ωB97M-V": 11.33, "PBE0-D3(BJ)": 11.14, "r²SCAN-D4": 10.96, "B2GP-PLYP-D3(BJ)": 11.47, "CCSD(T)": 11.55}, {"member": "BH(OMe)2", "ωB97M-V": 10.69, "PBE0-D3(BJ)": 10.39, "r²SCAN-D4": 10.14, "B2GP-PLYP-D3(BJ)": 10.78, "CCSD(T)": 10.89}, {"member": "B(OMe)3", "ωB97M-V": 10.5, "PBE0-D3(BJ)": 10.13, "r²SCAN-D4": 9.78, "B2GP-PLYP-D3(BJ)": 10.54, "CCSD(T)": 10.74}], "agreement": {"margin": 0.05, "all methods": {"on_each_member's_sign": {"agree": 4, "disagree": 0}, "on_each_pair's_order": {"agree": 6, "disagree": 0}}, "PBE0-D3(BJ) against ωB97M-V": {"on_each_member's_sign": {"agree": 4, "disagree": 0}, "on_each_pair's_order": {"agree": 6, "disagree": 0}, "mean_difference": -0.255, "mean_absolute_difference_as_percent_of_the_mean_size": 2.2, "mean_absolute_difference_in_changes_between_members_as_percent_of_their_mean_size": 8.5}, "r²SCAN-D4 against ωB97M-V": {"on_each_member's_sign": {"agree": 4, "disagree": 0}, "on_each_pair's_order": {"agree": 6, "disagree": 0}, "mean_difference": -0.47, "mean_absolute_difference_as_percent_of_the_mean_size": 4.1, "mean_absolute_difference_in_changes_between_members_as_percent_of_their_mean_size": 18.7}, "B2GP-PLYP-D3(BJ) against ωB97M-V": {"on_each_member's_sign": {"agree": 4, "disagree": 0}, "on_each_pair's_order": {"agree": 6, "disagree": 0}, "mean_difference": 0.06, "mean_absolute_difference_as_percent_of_the_mean_size": 0.7, "mean_absolute_difference_in_changes_between_members_as_percent_of_their_mean_size": 6.5}, "CCSD(T) against ωB97M-V": {"on_each_member's_sign": {"agree": 4, "disagree": 0}, "on_each_pair's_order": {"agree": 6, "disagree": 0}, "mean_difference": 0.193, "mean_absolute_difference_as_percent_of_the_mean_size": 1.7, "mean_absolute_difference_in_changes_between_members_as_percent_of_their_mean_size": 4.7}}}, {"quantity": "the adiabatic ionisation energy, in eV", "methods_and_checks": ["Single points in PySCF, in a triple-zeta basis with diffuse functions (quadruple zeta for CCSD(T)), on ωB97X-D3(BJ) structures, with a shared spin–orbit shift and, unless the value is vertical, zero-point energy. A member may never have been made. Each ion has the lowest form that any start reached. Other isomers weren't searched for, and may lie lower. The check that follows covers only the members that are marked as within it. On 34 measured adiabatic ionisation energies of main-group molecules (mostly small hydrides, halides and alkyls, and none of Ga, In, Sn or Zn), ωB97M-V is off by a mean of 0.16 eV (1.6%), which passes the limit of 3% that was set beforehand, as do its trends."], "members": [{"member": "BH3", "note": "It's within the check.", "ωB97M-V": 11.87, "PBE0-D3(BJ)": 11.75, "r²SCAN-D4": 11.71, "B2GP-PLYP-D3(BJ)": 11.86, "CCSD(T)": 11.98}, {"member": "BH2(OMe)", "ωB97M-V": 10.29, "PBE0-D3(BJ)": 10.1, "r²SCAN-D4": 9.92, "B2GP-PLYP-D3(BJ)": 10.34, "CCSD(T)": 10.51}, {"member": "BH(OMe)2", "ωB97M-V": 10.23, "PBE0-D3(BJ)": 10.07, "r²SCAN-D4": 9.91, "B2GP-PLYP-D3(BJ)": 10.32, "CCSD(T)": 10.41}, {"member": "B(OMe)3", "ωB97M-V": 10.01, "PBE0-D3(BJ)": 9.8, "r²SCAN-D4": 9.6, "B2GP-PLYP-D3(BJ)": 10.1, "CCSD(T)": 10.22}], "agreement": {"margin": 0.05, "all methods": {"on_each_member's_sign": {"agree": 4, "disagree": 0}, "on_each_pair's_order": {"agree": 5, "disagree": 0, "too_close_to_tell": 1}}, "PBE0-D3(BJ) against ωB97M-V": {"on_each_member's_sign": {"agree": 4, "disagree": 0}, "on_each_pair's_order": {"agree": 5, "disagree": 0, "too_close_to_tell": 1}, "mean_difference": -0.17, "mean_absolute_difference_as_percent_of_the_mean_size": 1.6, "mean_absolute_difference_in_changes_between_members_as_percent_of_their_mean_size": 5.3}, "r²SCAN-D4 against ωB97M-V": {"on_each_member's_sign": {"agree": 4, "disagree": 0}, "on_each_pair's_order": {"agree": 5, "disagree": 0, "too_close_to_tell": 1}, "mean_difference": -0.315, "mean_absolute_difference_as_percent_of_the_mean_size": 3.0, "mean_absolute_difference_in_changes_between_members_as_percent_of_their_mean_size": 14.2}, "B2GP-PLYP-D3(BJ) against ωB97M-V": {"on_each_member's_sign": {"agree": 4, "disagree": 0}, "on_each_pair's_order": {"agree": 5, "disagree": 0, "too_close_to_tell": 1}, "mean_difference": 0.055, "mean_absolute_difference_as_percent_of_the_mean_size": 0.6, "mean_absolute_difference_in_changes_between_members_as_percent_of_their_mean_size": 6.0}, "CCSD(T) against ωB97M-V": {"on_each_member's_sign": {"agree": 4, "disagree": 0}, "on_each_pair's_order": {"agree": 6, "disagree": 0}, "mean_difference": 0.18, "mean_absolute_difference_as_percent_of_the_mean_size": 1.7, "mean_absolute_difference_in_changes_between_members_as_percent_of_their_mean_size": 6.4}}}, {"quantity": "the peak of the total cross section for ionisation by electrons, in Å²", "methods_and_checks": ["The binary-encounter-Bethe (BEB) model, on PySCF's Hartree–Fock orbitals with its threshold moved to DFT's ionisation energy, or on G₀W₀'s levels from ωB97X-D3(BJ). Both have core potentials beyond Ne. On 13 measured peak cross sections of main-group molecules (etchants, CO2 and halides of Si, Ga, Ge and Sn), BEB on Hartree–Fock's levels is off by a mean of 1.54 Å² (20.6%), and it misses the limits that were set beforehand (20% in values, 50% in their differences, and 85% of those with the right sign). On those 13, BEB on G₀W₀'s levels is off by 22.7%, and misses the limits too. On 7 more (alcohols, oxides of nitrogen and C2H2), which are too few to judge, the two are off by 12.5% and 20.6%, or 16.1% and 19.5% with a rough value for SiMe4."], "members": [{"member": "BH3", "BEB on Hartree–Fock's levels": 3.24, "BEB on G₀W₀'s levels": 3.23}, {"member": "BH2(OMe)", "BEB on Hartree–Fock's levels": 6.6, "BEB on G₀W₀'s levels": 7.11}, {"member": "BH(OMe)2", "BEB on Hartree–Fock's levels": 10.2, "BEB on G₀W₀'s levels": 11.3}, {"member": "B(OMe)3", "BEB on Hartree–Fock's levels": 14.2, "BEB on G₀W₀'s levels": 15.8}], "agreement": {"BEB on G₀W₀'s levels against BEB on Hartree–Fock's levels": {"on_each_member's_sign": {"agree": 4, "disagree": 0}, "on_each_pair's_order": {"agree": 6, "disagree": 0}, "mean_difference": 0.8, "mean_absolute_difference_as_percent_of_the_mean_size": 9.4, "mean_absolute_difference_in_changes_between_members_as_percent_of_their_mean_size": 14.9}}}, {"quantity": "the mean static electronic polarisability, in Å³", "methods_and_checks": ["ωB97M-V without its VV10 term, in PySCF, with all electrons in x2c-TZVPPall and diffuse functions. The polarisability is the electronic part alone, from the dipole in small static fields. The check that follows covers only the members that are marked as within it. On 16 measured polarisabilities (of hydrides, halides, three metallocenes and OsO4), ωB97M-V is off by a mean of 0.31 Å³ (3.6%), which passes the limit of 6% that was set beforehand, as do its trends."], "members": [{"member": "BH3", "ωB97M-V": 2.6}, {"member": "BH2(OMe)", "ωB97M-V": 5.04}, {"member": "BH(OMe)2", "ωB97M-V": 7.37}, {"member": "B(OMe)3", "ωB97M-V": 9.68}]}]}